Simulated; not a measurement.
{"formula": "CaFe2SnO6", "space_group": "R3", "property": "effective masses", "method": {"name": "r²SCAN+U without spin–orbit coupling or phonons, as the bare bands' conductivity masses, averaged over each edge's carriers at 300 K", "program": "The DFT code and BoltzTraP2 26.3.1"}, "notes": ["A carrier's mass is the harmonic mean over directions.", "The distance to the next band is the least at one k-point, among the states within 0.1 eV of the edge.", "A density-of-states mass is that of one band with both spins which would hold as many carriers.", "The moments are held in their order, which a real crystal may have lost at 300 K. Another order, even of nearly the same energy, can halve or double a heavy mass.", "These masses can depend strongly on the U, and with the same U two codes differed by a quarter in one of our tests. Real carriers in such a crystal may hop as small polarons, which are left out.", "Coordinates of k are in the reciprocal axes of the conventional cell.", "The remaining notes are on the crystal's structure and ground state.", "In our tests on oxides, the gap in r²SCAN with a U missed measured ones by 0.5 eV on average, and was about as often too wide as too narrow.", "r²SCAN+U can choose the wrong magnetic order, or give one to a crystal that really has none."], "caution": "Some of these results are doubtful; see the notes after them.", "structure": {"cell": {"a": 5.319, "c": 14.091}, "sites": [["Ca", "3a", 0, 0, 0], ["Fe", "3a", 0, 0, 0.2222], ["Fe", "3a", 0, 0, 0.7252], ["Sn", "3a", 0, 0, 0.5162], ["O", "9b", 0.0268, 0.3425, 0.7918], ["O", "9b", 0.0843, 0.7288, 0.2868]], "relaxed_in": "r²SCAN+U (U = 2.5 eV on Fe)", "starting_structure": "a calculated one from the Alexandria database"}, "values": {"electron_mass_mₑ": 3.4, "electron_masses_by_direction_mₑ": {"in the ab plane": 2.5, "along c": 12}, "electron_density_of_states_mass_mₑ": 2.6, "effective_density_of_conduction_states_at_300_K_per_cm3": 1.1e+20, "conduction_bottom_at": "Γ", "distance_to_the_next_conduction_band_of_its_spin_eV": 0.1, "distance_to_the_conduction_bottom_of_the_other_spin_eV": 0.06, "hole_mass_mₑ": 6.2, "hole_masses_by_direction_mₑ": {"in the ab plane": 6.0, "along c": 6.8}, "hole_density_of_states_mass_mₑ": 8.7, "effective_density_of_valence_states_at_300_K_per_cm3": 6.4e+20, "valence_top_at": "zone-boundary point k = (0, 0, 1.5)", "distance_to_the_next_valence_band_of_its_spin_eV": 0.0, "distance_to_the_valence_top_of_the_other_spin_eV": 0.19}, "ground_state": {"method": "r²SCAN+U", "program": "dft", "energy_above_hull_meV_per_atom": 44, "magnetic_order": "ferrimagnetic"}, "notes_on_the_results": {"notes": ["Two bands of one spin meet at the valence top, to within 5 meV.", "The remaining notes are on the crystal's structure and ground state.", "The crystal's relaxation began in space group P1 with 10 atoms in the primitive cell, and ended within 0.03 Å of the higher symmetry of space group R3.", "Its opposed Fe moments are equal, as in an antiferromagnet, and it counts as ferrimagnetic only because no symmetry relates their sites."], "on_the_method": {"known_error": "We have no test on magnets or on bands as narrow as its electrons' and holes', whose masses depend strongly on the functional and the U, and whose real carriers often hop as small polarons."}}, "run_times": {"this_property": ["r²SCAN+U single point with band energies, 5 runs (10 atoms, 7×7×7 k-mesh, spin-polarised): from 13 s (bands at 124 k-points) to 34 s (bands at 320 k-points) on 16 vCPUs (AMD EPYC), summing to 2.0 min.", "BoltzTraP2, band interpolation and Boltzmann transport (10 atoms, 9 bands, 460 irreducible k-points): 11 s on 4 vCPUs (Intel Xeon).", "Together these used 34 vCPU-minutes."]}}